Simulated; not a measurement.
{"formula": "Zr3Ni4Bi2Sb2", "space_group": "I-42m", "property": "effective masses", "method": {"name": "r²SCAN without spin–orbit coupling or phonons, as the bare bands' conductivity masses, averaged over each edge's carriers at 300 K", "program": "The DFT code and BoltzTraP2 26.3.1", "known_error": "We have no test on the edges of a gap that may lie between d levels, whose masses depend strongly on the functional."}, "notes": ["A carrier's mass is the harmonic mean over directions.", "The distance to the next band is the least at one k-point, among the states within 0.1 eV of the edge.", "Values are capped at 50 mₑ. A heavier mass is only rough, and the interpolation's noise can make it far too light.", "Coordinates of k are in the reciprocal axes of the conventional cell.", "The remaining notes are on the crystal's structure and ground state.", "Without spin–orbit coupling, the gap in r²SCAN of a compound of Pb, Bi or Po can be far wider than the real one, as it is in PbTe and Bi₂Te₃."], "structure": {"cell": {"a": 6.12, "c": 12.205}, "sites": [["Zr", "2a", 0, 0, 0], ["Zr", "4d", 0, 0.5, 0.25], ["Ni", "8i", 0.2379, 0.2379, 0.1334], ["Bi", "4c", 0, 0.5, 0], ["Sb", "4e", 0, 0, 0.2619]], "relaxed_in": "r²SCAN", "starting_structure": "a calculated one from the Open Quantum Materials Database"}, "values": {"electron_mass_mₑ": 0.79, "electron_masses_by_direction_mₑ": {"in the ab plane": 0.81, "along c": 0.75}, "electron_density_of_states_mass_mₑ": 0.84, "effective_density_of_conduction_states_at_300_K_per_cm3": 1.9e+19, "conduction_bottom_at": "zone-boundary point k = (0, 0, 1)", "distance_to_the_next_conduction_band_eV": 0.02, "hole_mass_mₑ": 0.62, "hole_masses_by_direction_mₑ": {"in the ab plane": 0.41, "along c": "over 50"}, "hole_density_of_states_mass_mₑ": 1.8, "effective_density_of_valence_states_at_300_K_per_cm3": 6.2e+19, "valence_top_at": "zone-boundary point k = (0.5, 0.5, 0)", "distance_to_the_next_valence_band_eV": 0.27}, "ground_state": {"method": "r²SCAN", "program": "dft", "energy_above_hull_meV_per_atom": 0, "magnetic_order": "none"}, "notes_on_the_results": {"notes": ["Holes, whose edge lies at the zone-boundary point k = (0.5, 0.5, 0): 0.41 mₑ in the ab plane and 150 along c, with a harmonic mean of 0.62. Their density-of-states mass, with all bands and valleys, is 1.82 mₑ. At the edge's own wavevector, the next band lies 0.37 eV lower. Among the states within 0.1 eV of the edge, that vertical distance falls to about 0.27 eV."]}, "run_times": {"this_property": ["r²SCAN single point with band energies (11 atoms, 5×5×5 k-mesh, bands at 30 k-points): 22 s on 4 vCPUs (AMD EPYC).", "r²SCAN single point with band energies, 5 runs (11 atoms, 5×5×5 k-mesh): from 18 s (bands at 140 k-points) to 29 s (bands at 320 k-points) on 16 vCPUs (AMD EPYC), summing to 1.9 min.", "BoltzTraP2, band interpolation and Boltzmann transport (11 atoms, 7 bands, 571 irreducible k-points): 16 s on 4 vCPUs (AMD EPYC).", "Together these used 33 vCPU-minutes."]}}